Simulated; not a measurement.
{"formula": "Rb2CaZnF6", "space_group": "Fm-3m", "property": "relaxed structure and formation energy", "method": {"name": "r²SCAN", "program": "dft", "known_error": "On oxides and halides in our tests, it missed measured formation enthalpies by 0.07 eV per atom and volumes by 1% on average. Its competing phases and elements may have used any of our builds. Put on one zero, their energies agreed within 0.13 meV per atom in nine of ten, but about one magnetic run in fifty ended in another state."}, "notes": ["A learned potential took the relaxation's first steps, and DFT finished it. No distortion of lower symmetry was looked for, except any that an order of spins or orbitals brings, so the crystal may be unstable against one.", "The hull is built from a list of measured and predicted phases of these elements, in the same method. Most of those were relaxed by a learned potential and then loosely by DFT, which in a few left the potential's cell as it was.", "The formation energy is relative to bcc Rb, fcc Ca, hcp Zn and F₂ molecules.", "Our list of phases has no other structure of this formula, so none was compared.", "The gap of a halide in r²SCAN is typically 25 to 35% too narrow, by our tests."], "structure": {"cell": {"a": 8.54}, "sites": [["Rb", "8c", 0.25, 0.25, 0.25], ["Ca", "4a", 0, 0, 0], ["Zn", "4b", 0.5, 0.5, 0.5], ["F", "24e", 0.2613, 0, 0]], "relaxed_in": "r²SCAN", "before_relaxation": {"source": "a calculated one from the Alexandria database", "space_group": "Fm-3m", "cell": {"a": 8.684}, "sites": [["Rb", "8c", 0.25, 0.25, 0.25], ["Ca", "4a", 0, 0, 0], ["Zn", "4b", 0.5, 0.5, 0.5], ["F", "24e", 0.2602, 0, 0]]}}, "values": {"formation_energy_eV_per_atom": -3.278, "energy_above_hull_meV_per_atom": 0, "cohesive_energy_eV_per_atom": 4.31, "band_gap_eV": 6.37, "gap_is_direct": false, "least_direct_gap_eV": 6.67, "density_g_per_cm3": 4.16, "volume_Å3_per_atom": 15.57, "magnetic_order": "none", "dimensions_of_bonding": 3, "is_polar": false, "nearest_neighbours_Å": {"Zn–F": 2.04, "Ca–F": 2.23, "Rb–F": 3.02}, "neighbours": {"Rb": "12 F at 3.02 Å [RbF₁₂ cuboctahedron]", "Ca": "6 F at 2.23 Å [CaF₆ octahedron]", "Zn": "6 F at 2.04 Å [ZnF₆ octahedron]", "F": "1 Zn at 2.04 Å, 1 Ca at 2.23 Å and 4 Rb at 3.02 Å"}, "shortest_distances_of_other_pairs_Å": {"Rb–Ca": 3.7, "Rb–Zn": 3.7}, "lowest_mixture_of_other_formulas": [{"formula": "Rb2ZnF4", "space_group": "I4/mmm", "share_of_atoms": 0.7, "formation_energy_eV_per_atom": -2.856, "structure_is_from": "the Materials Project"}, {"formula": "CaF2", "space_group": "Fm-3m", "share_of_atoms": 0.3, "formation_energy_eV_per_atom": -4.245, "structure_is_from": "the Materials Project"}], "energy_above_that_mixture_meV_per_atom": -5}, "notes_on_the_results": {"notes": ["Through its 6 F, Ca shares corners with 6 Zn. Through its 6 F, Zn shares corners with 6 Ca. That count leaves out Rb.", "The relaxed crystal is itself among the listed phases, one from Alexandria.", "No moments survive from a start with parallel spins.", "The band gap is indirect, from L to Γ. The least direct gap lies at Γ."]}, "run_times": {"relaxation_and_ground_state": ["The learned potential PET-MAD, first guess at the structure, which DFT may not use (10 atoms): 12 s on 4 vCPUs (Intel Xeon).", "r²SCAN single point, 2 runs (10 atoms): 5 s (6×6×6 k-mesh) and 8 s (4×4×4 k-mesh, spin-polarised) on 4 vCPUs.", "r²SCAN relaxation (10 atoms, 4×4×4 k-mesh, 3 steps): 6 s on 4 vCPUs (Intel Xeon).", "r²SCAN single point with band energies, 3 runs (10 atoms, 4×4×4 k-mesh): from 7 s (bands at 11 k-points) to 10 s (bands at 32 k-points) on 4 vCPUs (AMD EPYC), summing to 26 s.", "Together these used 3.8 vCPU-minutes."]}}